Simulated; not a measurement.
{"formula": "Er2NiAs2", "space_group": "P6_3/mmc", "property": "orbital make-up of the electronic states", "method": {"name": "r²SCAN, with Löwdin's projections of the states", "program": "our DFT code", "known_error": "In our tests on 61 crystals, our DFT code and VASP agreed within 0.05 eV on a centre and 1 point on a share nine times in ten, but another choice of orbitals often changes a share by 10 to 60% of itself, and typically moves a centre by 0.1 eV, or by 0.3 for an early metal's d and 0.7 for a metal's p."}, "notes": ["Our DFT code projects the states on free atoms' orbitals, made orthogonal by Löwdin's method, and our own script averages over energy, so counts and shares are approximate.", "A shell's centre is the mean energy of the middle 80% of its filled states, over all its element's atoms, and its marks are the means around their 10% and 90% points. Its count includes its share of the bonds, so a formally empty shell has one too.", "Energies are from the Fermi level, and states are counted down to −12 eV, or −17 for Er 5d, As 4s and As 4p. A shell may have gaps between its marks, so its centre is a mean and needn't be a level. Weight in a distant band can pull a mark far out, and the centre too.", "Densities of states are of both spins, and are converged to about 5%, except beside narrow peaks and in dips. Those at the Fermi level are averaged over about 0.1 eV, so beside a steep edge they take in its tail.", "The rest of the states lies in shells that aren't named, such as most elements' outer s, or in no orbital, as between the atoms. Most metals' empty p shells aren't projected on, so their neighbours' counts and shares take in part of that weight.", "The d shell of Er is wide enough to take in part of the neighbours' states, so its weight in the filled states and at the Fermi level can be too high.", "The remaining notes are on the crystal's structure and ground state.", "Er is calculated as trivalent, with its 4f electrons held in the core, so their moment and levels are left out. Its PAW file is pslibrary's, regenerated with an added f projector that was set by agreement with VASP."], "values": {"filled_shells": {"Er 5d": {"electrons_per_atom": 2.1, "centre_eV": null, "lower_mark_eV": null, "upper_mark_eV": -0.9}, "Ni 3d": {"electrons_per_atom": 9.0, "centre_eV": -1.74, "lower_mark_eV": -3.6, "upper_mark_eV": -0.8}, "As 4s": {"electrons_per_atom": 1.5, "centre_eV": -11.35, "lower_mark_eV": -12.3, "upper_mark_eV": -9.6}, "As 4p": {"electrons_per_atom": 3.9, "centre_eV": -3.34, "lower_mark_eV": -5.3, "upper_mark_eV": -1.3}}, "states_at_the_fermi_level_per_eV_per_atom": 0.22, "mean_states_per_eV_per_atom_in_ranges_from_the_fermi_level": {"−1.5 to 0 eV": 0.7, "−0.3 to 0 eV": 0.16, "0 to 0.3 eV": 0.28, "0 to 1.5 eV": 0.27}, "shares_at_the_fermi_level_percent": {"Er 5d": 58, "Ni 3d": 21, "As 4p": 13, "the rest": 8}, "states_at_the_fermi_level_per_eV_per_atom_of_its_element": {"Er 5d": 0.31, "Ni 3d": 0.23, "As 4s": 0.001, "As 4p": 0.068}}, "structure": {"cell": {"a": 4.049, "c": 14.034}, "sites": [["Er", "4f", "1/3", "2/3", 0.6175], ["Ni", "2b", 0, 0, 0.25], ["As", "2a", 0, 0, 0], ["As", "2c", "1/3", "2/3", 0.25]], "relaxed_in": "r²SCAN", "starting_structure": "a calculated one from the Materials Project"}, "ground_state": {"method": "r²SCAN", "program": "our DFT code", "energy_above_hull_meV_per_atom": 27, "magnetic_order_without_4f_moments": "none"}, "notes_on_the_results": {"notes": ["Part of Er 5d lies far down, among the s bands, which pull its lower mark down to −9.5 eV, and can pull its centre too, which comes out at −3.29 eV, so neither is given as a value.", "Within 1.5 eV of the Fermi level the density of states, per eV and atom and averaged over about 0.1 eV, is highest (1.73) at −0.80 eV. It stays above half of that from −0.97 to −0.63 eV. Within 1.5 eV of the Fermi level it is lowest (0.12) at +1.30 eV."]}, "run_times": {"this_property": ["Our DFT code, r²SCAN single point with density of states (10 atoms, 300 k-points, 1,805-point k-mesh for the density of states): 20 s on 16 vCPUs (AMD EPYC)."]}}